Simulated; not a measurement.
{"formula": "Ca2InN2", "space_group": "C2/m", "property": "plasma frequency and Fermi velocity", "method": {"name": "r²SCAN", "program": "The DFT code and BoltzTraP2 26.3.1", "known_error": "In our tests on 28 metals, its plasma frequencies missed the measured ones by 13% in the median and were mostly too high, most of all in the magnets Fe and FeSn, at 1.7 and 2.6 times the measured."}, "notes": ["BoltzTraP2 interpolated the bands from 878 irreducible k-points. The sums over the Fermi surface are at 300 K, without spin–orbit coupling, averaged over magnetic domains. The plasma frequency is Drude's, unscreened. All electrons are taken to have one mean free path λ, which isn't calculated. Correlations that make electrons heavier are left out.", "These are the figures of the magnetic order that is given, and can change much with that order."], "caution": "Some of these results are doubtful; see the notes after them.", "structure": {"cell": {"a": 11.209, "b": 4.973, "c": 6.895, "beta": 114.93}, "sites": [["Ca", "4i", 0.0174, 0, 0.2419], ["Ca", "4i", 0.334, 0, 0.9225], ["In", "4i", 0.3474, 0, 0.3927], ["N", "4i", 0.1747, 0, 0.0976], ["N", "4i", 0.489, 0, 0.7238]], "relaxed_in": "r²SCAN", "starting_structure": "a calculated one from the Alexandria database"}, "values": {"plasma_frequency_eV": 0.3, "rms_fermi_velocity_1e5_m_per_s": 1.17, "resistivity_times_mean_free_path_1e-16_ohm_m2": 674, "lowest_plasma_frequency_eV": 0.18, "highest_plasma_frequency_eV": 0.37, "resistivity_times_mean_free_path_along_best_axis_1e-16_ohm_m2": 500, "resistivity_times_mean_free_path_along_worst_axis_1e-16_ohm_m2": null}, "ground_state": {"method": "r²SCAN", "program": "dft", "energy_above_hull_meV_per_atom": 111, "magnetic_order": "antiferromagnetic"}, "notes_on_the_results": {"notes": ["The plasma frequency is 0.37 eV at 4° from the normal to the ab plane, 0.34 along b and 0.18 at 4° from a, with a root mean square of 0.30. On their own k-mesh, these sums have 0.045 states per eV and atom at the Fermi level.", "The resistivity times λ is 500 × 10⁻¹⁶ Ω m² normal to the ab plane, 537 along b and 1700 along a, with a harmonic mean of 674. A product of over 999 isn't given as a value, since it is only rough, and the k-mesh's noise can make it far too low.", "A plasma frequency under 0.2 eV may be mostly the k-mesh's noise.", "In this method it has few carriers, whose number rests on a slight overlap of the bands, so these figures are only rough.", "The remaining notes are on the crystal's structure and ground state.", "Each spin is spread over several atoms or lies between them. The spin density's absolute value adds up to 0.60 μB per formula unit, and the moments within atomic spheres, without their signs, to 0.08. The state that counts as parallel spins has a net moment of 0.40 μB per formula unit. DFT often gives a metal weak moments that the real one lacks, so this one's may not be real.", "In its magnetic order, a distortion strains the crystal by up to 0.3% and shifts atoms by up to 0.08 Å, which is averaged out in the structure that is given.", "The ground state's bands, in r²SCAN, touch or overlap only slightly, and that functional can close a real gap."]}, "run_times": {"this_property": ["r²SCAN single point with band energies, 6 runs (20 atoms, 288 k-points, spin-polarised): from 81 s (bands at 127 k-points) to 3.4 min (bands at 439 k-points) on 16 vCPUs (Intel Xeon), summing to 14 min.", "BoltzTraP2, band interpolation and Boltzmann transport, 3 runs (20 atoms, 6 bands): from 3 s (332 irreducible k-points) to 8 s (878 irreducible k-points) on 16 vCPUs (AMD EPYC), summing to 15 s.", "Together these used 3.9 vCPU-hours."]}}